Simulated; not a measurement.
{"formula": "Cu3VO4", "space_group": "I-42m", "property": "vacancy", "of": {"defect": "V vacancy", "charge": 0}, "method": {"name": "r²SCAN supercell, relaxed in a fixed cell", "program": "dft", "known_error": "In 25 pure metals the vacancy's energy was 0.3 eV from the measured one on average and up to 1.1 eV off, and five vacancies other than O's in compounds with a gap were 0.2 to 1.1 eV too low; no alloy or metallic compound was checked, and of magnetic compounds only two oxides, whose O vacancies were 0.3 and 0.9 eV too high."}, "notes": ["Those differ slightly, which adds to the error of any difference between the runs, and can by itself fail a check.", "Only the neutral defect was calculated, though in a crystal with a gap a charged one may cost less.", "The remaining notes are on the crystal's structure and ground state.", "A real form can lie above another if it is made at high pressure or temperature. DFT can also misrank two forms, as r²SCAN puts rutile above anatase, and hcp Co above bcc.", "r²SCAN binds monovalent Cu in oxides too weakly against divalent Cu and the metal, by about 0.1 eV for each Cu atom in our test against measurement. So it makes Cu₂O unstable against CuO and Cu, though the real one is stable.", "r²SCAN puts Cu's and Ag's filled d levels too high, so such a compound's gap is typically 0.8 to 1.5 eV too narrow, and can close."], "caution": "The crystal's structure or ground state is in some doubt; see the notes after the results.", "structure": {"cell": {"a": 4.535, "c": 8.928}, "sites": [["Cu", "2a", 0, 0, 0], ["Cu", "4d", 0, 0.5, 0.25], ["V", "2b", 0, 0, 0.5], ["O", "8i", 0.2242, 0.2242, 0.3866]], "relaxed_in": "r²SCAN", "starting_structure": "a calculated one from the Materials Project"}, "values": {"formation_energy_with_its_atom_put_in_its_element_eV": null, "element_as": null, "change_of_net_moment_muB": null}, "ground_state": {"method": "r²SCAN", "program": "dft", "energy_above_hull_meV_per_atom": 53, "magnetic_order": "none"}, "notes_on_the_results": {"notes": ["Its energy isn't settled. Of the 37 atoms over 5.1 Å away, it moves 2 by more than the 0.5 Å that is allowed. The largest such move is Cu's 0.80 Å, so the supercell may be too small for it, or the crystal unstable. The crystal itself has a lower form, into which the defect lets it relax. With the atom put back, the supercell of 80 atoms relaxes to 10 meV per atom under the crystal, or 0.81 eV in all. There Cu has moved furthest, by 0.60 Å, and to within 0.1 Å the space group is P1. In a supercell of 80 atoms that repeats every 10.0 Å, the calculation gave 6.24 eV for the vacancy, against bcc V (space group Im-3m). The vacancy is set against the supercell relaxed without it, which lies 0.81 eV under the undistorted crystal. The cell's net moment changed by 5.00 μB. A lone vacancy's energy in this crystal may be very different, so nothing here counts as a value. A learned potential (PET-OMat) finds the crystal itself ready to distort, as DFT does, so DFT started from the undistorted crystal. There was no general search for other minima, and one may be lower. Four further starting structures for DFT had a new bond or two between the vacancy's anions. One of those gave the lowest form, though those anions moved apart again. Its lead over the other forms may include the crystal's own gain.", "The remaining notes are on the crystal's structure and ground state.", "Another structure of this formula, one built by analogy with a form of Ag₃VO₄, in space group C2/c, lies 24 meV per atom below the crystal."]}, "run_times": {"this_property": ["The learned potential PET-OMat, relaxations of a supercell with a vacancy (79 atoms, 1 defect position): 3.8 min on 16 vCPUs (AMD EPYC).", "r²SCAN relaxation in a fixed cell, 11 runs (18 k-points): from 2.7 min (80 atoms, 9 steps) to 15 min (79 atoms, 41 steps) on 16 vCPUs (AMD EPYC), summing to 69 min.", "r²SCAN single point, 17 runs: from 2.0 min to 9.5 min (both of those: 79 atoms, 18 k-points, spin-polarised) on 16 vCPUs (AMD EPYC), summing to 59 min.", "r²SCAN single point, 2 runs (8 atoms): 17 s (180 k-points) and 33 s (480 k-points) on 4 vCPUs (AMD EPYC).", "r²SCAN single point, 2 runs (79 atoms, 18 k-points, spin-polarised): 9.9 to 11 min each on 16 vCPUs (AMD EPYC).", "Together these used 41 vCPU-hours.", "Its runs, timed or not, include those on the perfect crystal, but not any shared ones behind its element's energy."]}}